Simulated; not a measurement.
{"formula": "C26H30N4S4", "space_group": "P-1", "property": "band gap", "method": {"name": "HSE06, without phonons or spin–orbit coupling, but for the values that name the coupling", "program": "dft", "known_error": ""}, "notes": ["Coordinates of k are in the reciprocal axes of the conventional cell."], "values": {"band_gap_eV": 2.6, "gap_type": "direct", "valence_top_at": "zone-boundary point k = (0.5, −0.5, 0)", "conduction_bottom_at": "zone-boundary point k = (0.5, −0.5, 0)", "least_direct_gap_eV": 2.6, "band_gap_with_spin_orbit_eV": 2.6}, "structure": {"cell": {"a": 8.527, "b": 8.644, "c": 9.836, "alpha": 105.12, "beta": 93.24, "gamma": 118.1}, "sites": [["C", "2i", 0.0435, 0.3982, 0.0651], ["C", "2i", 0.0718, 0.5419, 0.8752], ["C", "2i", 0.1138, 0.4381, 0.9437], ["C", "2i", 0.1307, 0.0241, 0.3829], ["C", "2i", 0.1418, 0.5864, 0.7517], ["C", "2i", 0.1847, 0.7135, 0.5788], ["C", "2i", 0.2429, 0.2794, 0.9802], ["C", "2i", 0.2437, 0.0169, 0.2704], ["C", "2i", 0.2783, 0.622, 0.5433], ["C", "2i", 0.3429, 0.9119, 0.2828], ["C", "2i", 0.3535, 0.1874, 0.9635], ["C", "2i", 0.4433, 0.1901, 0.8342], ["C", "2i", 0.4504, 0.9101, 0.1649], ["H", "2i", 0.0233, 0.8849, 0.3744], ["H", "2i", 0.065, 0.1032, 0.3701], ["H", "2i", 0.1559, 0.9526, 0.1626], ["H", "2i", 0.1677, 0.7978, 0.5217], ["H", "2i", 0.2146, 0.0901, 0.492], ["H", "2i", 0.2447, 0.7692, 0.2757], ["H", "2i", 0.2664, 0.0431, 0.9591], ["H", "2i", 0.3477, 0.6169, 0.4551], ["H", "2i", 0.3446, 0.1583, 0.2766], ["H", "2i", 0.3393, 0.1226, 0.7347], ["H", "2i", 0.3562, 0.8467, 0.0602], ["H", "2i", 0.4346, 0.9771, 0.3889], ["H", "2i", 0.458, 0.2525, 0.0627], ["H", "2i", 0.4551, 0.9464, 0.8283], ["H", "2i", 0.467, 0.6665, 0.1618], ["N", "2i", 0.1087, 0.693, 0.6951], ["N", "2i", 0.225, 0.3693, 0.8992], ["S", "2i", 0.1239, 0.2699, 0.1208], ["S", "2i", 0.2724, 0.5052, 0.6608]], "relaxed_in": "r²SCAN+rVV10", "starting_structure": "a measured one from the Crystallography Open Database"}, "ground_state": {"method": "r²SCAN+rVV10", "program": "dft", "energy_above_hull_meV_per_atom": 143, "band_gap_eV": 2.06, "magnetic_order": "none"}, "notes_on_the_results": {"notes": ["The valence bands are as high at a point near k = (−0.22, 0.38, 0.01), to within 0.01 eV.", "Spin–orbit coupling doesn't change the gap in r²SCAN on this structure, and so is taken not to change HSE06's."]}, "run_times": {"this_property": ["HSE06 single point with band energies (64 atoms, 18 k-points, bands at 9 k-points): 32 s on 32 vCPUs (Intel Xeon).", "r²SCAN single point, 2 runs (64 atoms): 13 s (18 k-points) and 24 s (80 k-points) on 16 vCPUs (Intel Xeon).", "r²SCAN single point with band energies, 3 runs (64 atoms, 18 k-points): from 9 s (bands at 39 k-points) to 29 s (bands at 98 k-points) on 16 vCPUs, summing to 51 s.", "r²SCAN+SOC single point with band energies (64 atoms, 18 k-points, with a search for the band edges over many further k-points): 40 s on 16 vCPUs (Intel Xeon).", "Together these used 51 vCPU-minutes.", "Of these, the runs added for a study of the band edges with spin–orbit coupling (methods run: r²SCAN, r²SCAN+SOC) used 34 vCPU-minutes.", "A calculation may also rest on runs that weren't added for it."]}}